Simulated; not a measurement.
{"material": "Pt(001) on BAs(110) (zinc blende structure)", "family": "metal films on ceramics with which they would react", "design": {"metal": "Pt(001)", "substrate": "BAs(110)"}, "interface": "Pt(001) on BAs(110) (zinc blende structure)", "metal_structure": "fcc", "model": "A clean film on a clean face, at 0 K. It is strained to a common cell with at least six of its atoms to a layer, and never to a smaller one or a multiple of that, even where the two lattices match, so it usually meets the face at many different sites. The work of adhesion is the work to part them, or twice the metal's surface energy if that is less. The contact angle follows from it by the Young–Dupré equation.", "method": "r²SCAN+rVV10 with PAW at 450 eV, in the DFT code. The learned potential PET-MAD searched for the face's reconstruction and the film's placing, and DFT relaxed the lowest that it found, with the ceramic's lower half held and the film's outer layers rigid. There is no dipole correction. Each material's crystal and surface energy, and an insulator's band edges, were calculated once beforehand, and aren't among this design's timed runs.", "check_against_measurements": {"summary": "This method failed its check. On 45 pairs that would react, changes in the work of adhesion were 1.3 J/m² from those of liquid drops, mostly read at second hand, where 0.45 was allowed and predicting none gives 0.94. Under half of the large changes had the right sign. The drops' works were divided by 0.78, for temperature. A real drop lies on the products of its reaction, while this film lies on the unreacted crystal. The angle was not scored, and the height and any barrier are unchecked.", "properties": {}}, "work_of_adhesion_J_per_m2": 3.51, "work_to_part_J_per_m2": 3.51, "work_to_part_before_sides_relax_J_per_m2": 5.35, "work_to_part_by_PET_MAD_J_per_m2": 2.87, "given_back_as_sides_relax_J_per_m2": {"film": 0.22, "ceramic": 1.62}, "contact_angle_degrees": 66, "metal_surface_energy_J_per_m2": 2.5, "ceramic_surface_energy_mean_of_both_faces_J_per_m2": 1.72, "first_layer_above_highest_ceramic_atom_angstrom": 1.7, "first_layer_to_nearest_ceramic_atom": {"Pt–As": {"least_angstrom": 2.34, "mean_angstrom": 2.61, "film_atoms": 15, "film_atoms_near_the_least": 10, "near_means_within_angstrom": 0.35}, "Pt–B": {"least_angstrom": 2.06, "mean_angstrom": 2.47, "film_atoms": 15, "film_atoms_near_the_least": 10, "near_means_within_angstrom": 0.35}}, "in_the_top_angstrom_of_a_cell_of_the_bare_face": "1 As and 1 B", "area_angstrom2": 112.8, "film_principal_strains": [-0.007, -0.0169], "angle_as_laid_between_film_shortest_in_plane_bond_and_face_shortest_repeat_degrees": 35.3, "k_mesh": [3, 2, 1], "electron_barrier_with_HSE06_edges_eV": 1.5, "ceramic_HSE06_gap_on_its_mesh_eV": 1.84, "barrier_range_over_the_middle_atoms_eV": 0.21, "barrier_definition": "The bulk's HSE06 conduction edge, lined up on the electrostatic potential at the slab's middle atoms, less the slab's r²SCAN+rVV10 Fermi level. The range is the span of those atoms' line-ups. That span is between single sites of a thin, relaxed slab, and isn't the mean's error. In 173 test designs the innermost atoms alone moved the mean by at most about 0.25 eV.", "bulk_HSE06_and_r2SCAN_edges_seconds_on_16_CPUs": 22, "structure_relaxed_by_PET_MAD": {"cell_angstrom": [[-6.752, 4.775, 0.0], [-10.128, -9.549, 0.0], [0.0, 0.0, 26.044]], "elements": ["As", "As", "As", "As", "As", "As", "As", "B", "B", "B", "B", "B", "B", "B", "As", "As", "As", "As", "As", "As", "As", "B", "B", "B", "B", "B", "B", "B", "As", "As", "As", "As", "As", "As", "As", "B", "B", "B", "B", "B", "B", "B", "As", "As", "As", "As", "As", "As", "As", "B", "B", "B", "B", "B", "B", "B", "As", "As", "As", "As", "As", "As", "As", "B", "B", "B", "B", "B", "B", "B", "Pt", "Pt", "Pt", "Pt", "Pt", "Pt", "Pt", "Pt", "Pt", "Pt", "Pt", "Pt", "Pt", "Pt", "Pt", "Pt", "Pt", "Pt", "Pt", "Pt", "Pt", "Pt", "Pt", "Pt", "Pt", "Pt", "Pt", "Pt", "Pt", "Pt", "Pt", "Pt", "Pt", "Pt", "Pt", "Pt", "Pt", "Pt", "Pt", "Pt", "Pt", "Pt", "Pt", "Pt", "Pt", "Pt", "Pt", "Pt", "Pt", "Pt", "Pt", "Pt", "Pt", "Pt", "Pt", "Pt", "Pt", "Pt", "Pt", "Pt"], "positions_angstrom": [[-10.126, -0.196, 5.5], [-6.75, -0.196, 5.5], [-6.75, 4.579, 5.5], [-3.374, -0.196, 5.5], [-13.502, -4.97, 5.5], [-10.126, -4.97, 5.5], [-6.75, -4.97, 5.5], [-11.814, -5.93, 6.238], [-8.438, -5.93, 6.238], [-8.438, -1.156, 6.238], [-11.814, -1.156, 6.238], [-5.061, -1.156, 6.238], [-1.685, -1.156, 6.238], [-15.19, -5.93, 6.238], [-13.503, -3.533, 7.475], [-10.127, -3.533, 7.475], [-10.127, 1.242, 7.475], [-6.751, -3.533, 7.475], [-6.751, 1.242, 7.475], [-3.375, 1.242, 7.475], [-10.127, -8.307, 7.475], [-11.815, -2.37, 7.365], [-8.439, -2.37, 7.365], [-8.439, 2.405, 7.365], [-5.063, -2.37, 7.365], [-5.063, 2.405, 7.365], [-11.815, -7.144, 7.365], [-8.439, -7.144, 7.365], [-11.816, -1.194, 9.118], [-8.44, -1.194, 9.118], [-1.688, -1.194, 9.118], [-5.064, -1.194, 9.118], [-5.064, 3.581, 9.118], [-11.816, -5.968, 9.118], [-8.44, -5.968, 9.118], [-13.504, -4.775, 9.118], [-10.128, -4.775, 9.118], [-10.128, 0.0, 9.118], [-6.752, -4.775, 9.118], [-6.752, 0.0, 9.118], [-3.376, 0.0, 9.118], [0.0, 0.0, 9.118], [-13.511, -3.571, 10.831], [-10.111, -3.573, 10.833], [-10.129, 1.192, 10.844], [-6.774, -3.62, 10.896], [-6.746, 1.218, 10.808], [-3.367, 1.207, 10.803], [-10.159, -8.406, 10.835], [-11.796, -2.402, 10.808], [-8.439, -2.404, 10.796], [-8.422, 2.372, 10.752], [-5.072, -2.435, 10.809], [-5.064, 2.359, 10.763], [-11.812, -7.202, 10.77], [-8.45, -7.219, 10.748], [-11.991, -1.368, 12.6], [-8.377, -1.144, 12.415], [-1.927, -1.384, 12.511], [-5.057, -1.117, 12.381], [-5.073, 3.551, 12.436], [-11.862, -5.928, 12.361], [-8.807, -6.285, 12.516], [-13.525, -4.814, 12.457], [-10.185, -4.78, 12.482], [-9.705, 0.4, 12.725], [-6.57, -4.618, 12.76], [-6.71, 0.02, 12.456], [-3.364, 0.059, 12.492], [-6.475, 5.024, 12.711], [-10.667, -0.381, 14.399], [-12.872, 1.297, 14.406], [-14.399, -0.862, 14.441], [-16.066, -3.162, 14.222], [-17.601, -5.384, 14.41], [-19.236, -7.754, 14.238], [-15.164, 2.733, 14.593], [-16.774, 0.586, 14.46], [-18.364, -1.708, 14.63], [-19.94, -3.889, 14.384], [-21.462, -6.121, 14.677], [-12.241, -2.66, 14.56], [-13.815, -4.758, 14.524], [-22.117, -2.326, 14.546], [-23.71, -4.458, 14.51], [-8.77, -0.004, 16.518], [-10.993, 1.516, 16.56], [-12.587, -0.669, 16.56], [-14.192, -2.874, 16.536], [-15.755, -5.092, 16.518], [-17.328, -7.334, 16.527], [-13.281, 3.124, 16.598], [-14.852, 0.888, 16.571], [-16.41, -1.344, 16.54], [-17.993, -3.572, 16.549], [-19.542, -5.796, 16.545], [-17.081, 2.516, 16.574], [-18.67, 0.291, 16.584], [-20.254, -1.958, 16.589], [-21.822, -4.166, 16.584], [-10.678, -0.36, 18.581], [-12.929, 1.232, 18.581], [-14.504, -0.996, 18.581], [-16.08, -3.224, 18.581], [-17.656, -5.453, 18.581], [-19.231, -7.681, 18.581], [-15.18, 2.823, 18.581], [-16.755, 0.595, 18.581], [-18.331, -1.633, 18.581], [-19.906, -3.861, 18.581], [-21.482, -6.089, 18.581], [-12.254, -2.588, 18.581], [-13.829, -4.816, 18.581], [-22.157, -2.27, 18.581], [-23.732, -4.498, 18.581], [-8.765, -0.042, 20.544], [-11.016, 1.55, 20.544], [-12.591, -0.678, 20.544], [-14.167, -2.906, 20.544], [-15.742, -5.134, 20.544], [-17.318, -7.362, 20.544], [-13.266, 3.142, 20.544], [-14.842, 0.913, 20.544], [-16.418, -1.315, 20.544], [-17.993, -3.543, 20.544], [-19.569, -5.771, 20.544], [-17.093, 2.505, 20.544], [-18.668, 0.277, 20.544], [-20.244, -1.951, 20.544], [-21.819, -4.179, 20.544]]}, "structure_relaxed_by_DFT": {"cell_angstrom": [[-6.752, 4.775, 0.0], [-10.128, -9.549, 0.0], [0.0, 0.0, 26.044]], "elements": ["As", "As", "As", "As", "As", "As", "As", "B", "B", "B", "B", "B", "B", "B", "As", "As", "As", "As", "As", "As", "As", "B", "B", "B", "B", "B", "B", "B", "As", "As", "As", "As", "As", "As", "As", "B", "B", "B", "B", "B", "B", "B", "As", "As", "As", "As", "As", "As", "As", "B", "B", "B", "B", "B", "B", "B", "As", "As", "As", "As", "As", "As", "As", "B", "B", "B", "B", "B", "B", "B", "Pt", "Pt", "Pt", "Pt", "Pt", "Pt", "Pt", "Pt", "Pt", "Pt", "Pt", "Pt", "Pt", "Pt", "Pt", "Pt", "Pt", "Pt", "Pt", "Pt", "Pt", "Pt", "Pt", "Pt", "Pt", "Pt", "Pt", "Pt", "Pt", "Pt", "Pt", "Pt", "Pt", "Pt", "Pt", "Pt", "Pt", "Pt", "Pt", "Pt", "Pt", "Pt", "Pt", "Pt", "Pt", "Pt", "Pt", "Pt", "Pt", "Pt", "Pt", "Pt", "Pt", "Pt", "Pt", "Pt", "Pt", "Pt", "Pt", "Pt"], "positions_angstrom": [[-10.126, -0.196, 5.5], [-6.75, -0.196, 5.5], [-6.75, 4.579, 5.5], [-3.374, -0.196, 5.5], [-13.502, -4.97, 5.5], [-10.126, -4.97, 5.5], [-6.75, -4.97, 5.5], [-11.814, -5.93, 6.238], [-8.438, -5.93, 6.238], [-8.438, -1.156, 6.238], [-11.814, -1.156, 6.238], [-5.061, -1.156, 6.238], [-1.685, -1.156, 6.238], [-15.19, -5.93, 6.238], [-13.503, -3.533, 7.475], [-10.127, -3.533, 7.475], [-10.127, 1.242, 7.475], [-6.751, -3.533, 7.475], [-6.751, 1.242, 7.475], [-3.375, 1.242, 7.475], [-10.127, -8.307, 7.475], [-11.815, -2.37, 7.365], [-8.439, -2.37, 7.365], [-8.439, 2.405, 7.365], [-5.063, -2.37, 7.365], [-5.063, 2.405, 7.365], [-11.815, -7.144, 7.365], [-8.439, -7.144, 7.365], [-11.816, -1.194, 9.118], [-8.44, -1.194, 9.118], [-1.688, -1.194, 9.118], [-5.064, -1.194, 9.118], [-5.064, 3.581, 9.118], [-11.816, -5.968, 9.118], [-8.44, -5.968, 9.118], [-13.504, -4.775, 9.118], [-10.128, -4.775, 9.118], [-10.128, 0.0, 9.118], [-6.752, -4.775, 9.118], [-6.752, 0.0, 9.118], [-3.376, 0.0, 9.118], [0.0, 0.0, 9.118], [-13.512, -3.578, 10.827], [-10.117, -3.583, 10.823], [-10.138, 1.182, 10.833], [-6.785, -3.626, 10.882], [-6.746, 1.208, 10.798], [-3.373, 1.193, 10.798], [-10.168, -8.412, 10.828], [-11.792, -2.392, 10.808], [-8.447, -2.408, 10.786], [-8.416, 2.372, 10.749], [-5.074, -2.442, 10.8], [-5.065, 2.357, 10.758], [-11.819, -7.21, 10.765], [-8.442, -7.217, 10.744], [-11.998, -1.34, 12.581], [-8.368, -1.13, 12.378], [-1.952, -1.39, 12.494], [-5.07, -1.124, 12.347], [-5.065, 3.568, 12.404], [-11.876, -5.93, 12.333], [-8.837, -6.291, 12.494], [-13.528, -4.831, 12.429], [-10.197, -4.804, 12.452], [-9.7, 0.389, 12.7], [-6.569, -4.6, 12.747], [-6.704, -0.0, 12.421], [-3.379, 0.031, 12.476], [-6.464, 5.019, 12.698], [-10.667, -0.381, 14.379], [-12.88, 1.317, 14.402], [-14.392, -0.854, 14.39], [-16.058, -3.162, 14.22], [-17.609, -5.376, 14.372], [-19.228, -7.769, 14.228], [-15.166, 2.736, 14.56], [-16.759, 0.606, 14.426], [-18.34, -1.7, 14.612], [-19.938, -3.86, 14.354], [-21.446, -6.129, 14.656], [-12.222, -2.669, 14.538], [-13.808, -4.738, 14.508], [-22.126, -2.324, 14.515], [-23.709, -4.454, 14.478], [-8.781, -0.0, 16.477], [-11.002, 1.522, 16.54], [-12.594, -0.661, 16.506], [-14.196, -2.871, 16.51], [-15.761, -5.091, 16.475], [-17.341, -7.333, 16.501], [-13.282, 3.143, 16.57], [-14.846, 0.903, 16.543], [-16.399, -1.328, 16.51], [-17.994, -3.562, 16.527], [-19.544, -5.779, 16.513], [-17.088, 2.518, 16.553], [-18.669, 0.292, 16.562], [-20.259, -1.956, 16.554], [-21.826, -4.153, 16.555], [-10.684, -0.354, 18.52], [-12.934, 1.238, 18.52], [-14.51, -0.99, 18.52], [-16.086, -3.218, 18.52], [-17.661, -5.446, 18.52], [-19.236, -7.674, 18.52], [-15.185, 2.83, 18.52], [-16.761, 0.601, 18.52], [-18.336, -1.627, 18.52], [-19.912, -3.855, 18.52], [-21.487, -6.083, 18.52], [-12.259, -2.582, 18.52], [-13.835, -4.81, 18.52], [-22.162, -2.263, 18.52], [-23.738, -4.492, 18.52], [-8.77, -0.035, 20.482], [-11.021, 1.556, 20.482], [-12.597, -0.672, 20.482], [-14.172, -2.9, 20.482], [-15.748, -5.128, 20.482], [-17.323, -7.356, 20.482], [-13.272, 3.148, 20.482], [-14.848, 0.92, 20.482], [-16.423, -1.308, 20.482], [-17.999, -3.536, 20.482], [-19.574, -5.765, 20.482], [-17.098, 2.511, 20.482], [-18.674, 0.283, 20.482], [-20.249, -1.945, 20.482], [-21.825, -4.173, 20.482]]}, "notes_on_the_results": {"warnings": ["The ceramic itself would cleave for less than the work of adhesion, at 3.45 J/m².", "By PET-MAD's energies of known phases, these two would react, by 0.31 eV an atom. This is their contact before any new phase has grown."]}, "run_times": ["search of a film's placings with PET-MAD (130 atoms): 117 s on 16 vCPUs (Intel Xeon).", "r²SCAN+rVV10 relaxation of a slab, 5 runs (60 to 130 atoms): 29 to 1,346 s each on 16 vCPUs (AMD EPYC, Intel Xeon).", "r²SCAN+rVV10 levels of a slab (130 atoms): 127 s on 16 vCPUs (Intel Xeon)."]}